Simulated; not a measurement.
{"formula": "MgWO4", "space_group": "P2/c", "property": "point defect", "of": {"defect": "Nb on W's site"}, "method": {"name": "HSE06 supercell at one k-point, with the atoms held where r²SCAN left them after a search in PBEsol, and corrected for its size", "program": "VASP 6.6.1, with our DFT code for the band gap and the permittivities, and pydefect 0.10.1 for the correction", "known_error": "Only two deep acceptors' levels were checked, which were 0.06 and 0.13 eV deeper than measured."}, "notes": ["Charges from +3 to −1 were calculated, in a supercell of 96 atoms whose images lie 11.0 Å apart. There, at one mean-value k-point, away from Γ, VASP relaxed 14 defect structures with PBEsol, and then, with r²SCAN, the best at each charge that the defect held. A relaxation stops, often at its first step in the second functional, once it is predicted to gain under 4 meV more in the first or 8 meV in the second, and that gain is counted. One that runs out of steps may have up to 50 meV left. The size correction (after Kumagai and Oba) uses a static permittivity of 10.9 to 18.2 by axis.", "Where Nb has a partly filled d or f shell, its levels are less sure, since its structures and spins are r²SCAN's, and a hybrid too can misplace such a shell.", "This Nb has no valence electron left to give once the defect's charge is −1, so at +3 the further holes are on the host's atoms, some of which may have formed a new bond. Only the nearest neighbours are listed, so longer bonds may be left out.", "In such a compound of W, HSE06's gap may be too wide as well as too narrow, and the levels' depths err with it.", "The remaining notes are on the crystal's structure and ground state.", "In a wide-gap oxide of Ti, V, Nb, Ta, Mo or W, the gap in r²SCAN is typically 0 to 15% below the measured edge of absorption, by our tests."], "caution": "Some of these results are doubtful; see the notes after them.", "structure": {"cell": {"a": 4.685, "b": 5.687, "c": 4.923, "beta": 90.5}, "sites": [["Mg", "2e", 0, 0.1713, 0.25], ["W", "2f", 0.5, 0.6827, 0.25], ["O", "4g", 0.243, 0.1229, 0.5995], ["O", "4g", 0.284, 0.3926, 0.0633]], "relaxed_in": "r²SCAN", "starting_structure": "a measured one from the Crystallography Open Database"}, "values": {"host_band_gap_eV": 4.85, "stable_charges": null, "transition_levels": [{"charges": "+3/0", "above_valence_band_eV": null, "below_conduction_band_eV": null}, {"charges": "0/-1", "above_valence_band_eV": 1.03, "below_conduction_band_eV": 3.82}]}, "ground_state": {"method": "r²SCAN", "program": "our DFT code", "energy_above_hull_meV_per_atom": 0, "magnetic_order": "none"}, "notes_on_the_results": {"notes": ["VASP then ran HSE06 on five of the defect's structures and on the perfect cell, with the atoms held. Those are the states that were stable in r²SCAN or might become so, and the hybrid hasn't tested any other charge. The valence-band top is the perfect cell's highest level, moved by r²SCAN's step from its k-point to the true top, and the gap of 4.8 eV is HSE06's by our DFT code. These values leave out spin–orbit coupling, which narrows the ground state's gap by 0.02 eV.", "The study in r²SCAN has these doubts. The closed shell at a charge of +1 came out unstable beside a stable open one, from whose structure it wasn't started. So a lower form or spin of it may have been missed, and its energy and levels aren't settled. The hybrid ran only on its structures, so a level beside a charge of +1 isn't settled here either.", "As the Fermi level rises through the gap, the defect's charge seems to go from +3 to 0, then −1. (+3/0) isn't settled, and came out 0.63 eV above the valence-band top and 4.21 eV below the conduction-band bottom. It takes more than one electron at once (negative U), and there the charge +2 lies 0.17 eV higher and +1 lies 0.55 eV higher. (0/−1) lies 1.03 eV above the valence-band top and 3.82 eV below the conduction-band bottom.", "Counting from the valence-band top, the study from r²SCAN's energies, in the same gap, has (+3/0) at 0.53 eV; (0/−1) at 1.15 eV. Not all of that study's levels are settled.", "At a charge of −1, it has 6 O at 1.85 to 2.24 Å, where W had 6 O at 1.79 to 2.14 Å. At a charge of 0, with one unpaired electron and 70% of the atoms' spin on one O, it has 6 O at 1.85 to 2.25 Å, where W had 6 O at 1.79 to 2.14 Å. At a charge of +3, it has 5 O at 1.86 to 2.12 Å, where W had 6 O at 1.79 to 2.14 Å (of which 1 O is now 2.28 Å away), and lies 0.5 Å off the site, and one O atom has moved 1.7 Å off its site.", "At a charge of +2, HSE06 leaves a force of 2.1 eV/Å, net of any in the perfect cell, on an atom of a localised state that misses being stable by 0.17 eV, so that state might gain up to some tenths of an eV by relaxing.", "The remaining notes are on the crystal's structure and ground state.", "Only estimates put some other structures of this formula higher, so one may still be lower. They rest partly on a stored DFT result in our DFT code's r²SCAN, and partly on a structure that a learned potential relaxed, and DFT didn't."]}, "run_times": {"this_property": ["Our DFT code, r²SCAN single point (12 atoms, 72 k-points): 5 s on 4 vCPUs (AMD EPYC).", "Our DFT code, HSE06 single point with band energies (12 atoms, 48 k-points, bands at 4 k-points): 36 s on 16 vCPUs (AMD EPYC).", "Our DFT code, r²SCAN single point with band energies (12 atoms, 160 k-points, bands at 4 k-points): 8 s on 4 vCPUs (AMD EPYC).", "Our DFT code, r²SCAN DFPT Γ-point phonons, permittivity and Born charges with their ground state (12 atoms, 72 k-points, further k-points of its own for the field's response): 18 s on 16 vCPUs (AMD EPYC).", "pydefect, finite-size charge corrections, 19 runs: 2 to 3 s each on 4 vCPUs (AMD EPYC), summing to 46 s.", "Its runs, timed or not, include those on the perfect crystal, and the semilocal search for the defect's structures."]}}